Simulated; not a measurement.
{"formula": "Pd2Pt3", "space_group": "I4/mmm", "property": "Bader charges", "method": {"name": "r²SCAN, with Bader's analysis of the density", "program": "our DFT code", "known_error": "In our tests on over 100 crystals, our DFT code's and VASP's mean charges of an element differed by 0.01 e in the median, and by about 0.3 e at most, in perchlorates, where our DFT code's match a calculation with all the electrons."}, "notes": ["Sites are numbered by element in the order of the structure's list, and are given only where an element's atoms differ by 0.05 e or more.", "A Bader charge is not an oxidation state: in a salt it's usually smaller, and in an alloy it also counts how the atoms share the space.", "Our own script averages the atoms' charges, and gives any maximum of the density on a bond between two like atoms of a non-metal or metalloid to those atoms.", "Electrons between the atoms, as in an electride, count as an atom's unless the density has a maximum there.", "The values leave out spin–orbit coupling.", "The remaining notes are on the crystal's structure and ground state.", "r²SCAN can give a metal moments that are too large, or that the real one lacks, and can choose the wrong order."], "caution": "The crystal's structure or ground state is in some doubt; see the notes after the results.", "structure": {"cell": {"a": 2.773, "c": 19.678}, "sites": [["Pd", "4e", 0, 0, 0.4001], ["Pt", "2a", 0, 0, 0], ["Pt", "4e", 0, 0, 0.1997]], "relaxed_in": "r²SCAN", "starting_structure": "a calculated one from the Alexandria database"}, "values": {"mean_charges_e": {"Pd": 0.14, "Pt": -0.09}, "charges_of_unlike_sites_e": {"Pt1": -0.14, "Pt2": -0.07}, "mean_basin_volumes_Å3": {"Pd": 13.9, "Pt": 16.0}}, "ground_state": {"method": "r²SCAN", "program": "our DFT code", "energy_above_hull_meV_per_atom": 13, "magnetic_order": "ferromagnetic"}, "notes_on_the_results": {"notes": ["The remaining notes are on the crystal's structure and ground state.", "The moments vanish in a run with spin–orbit coupling, so the magnetic order that is given may exist only without it."]}, "run_times": {"this_property": ["Our DFT code, r²SCAN single point with Bader charges (5 atoms, 1,323 k-points, spin-polarised): 74 s on 4 vCPUs (AMD EPYC)."]}}